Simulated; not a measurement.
{"formula": "C8H20BNaO4", "space_group": "P2_12_12", "property": "Pockels effect", "method": {"name": "r²SCAN perturbation theory for χ⁽²⁾, the Raman tensors and the Born charges, and r²SCAN+rVV10 finite displacements for the vibrations at Γ, in a clamped cell at 0 K and at low optical frequency", "program": "The DFT code, with our own scripts for combining those by Veithen, Gonze and Ghosez's formula", "known_error": "The error of these figures isn't known, since our tests against measurement counted no such run."}, "notes": ["The groups that contain hydrogen are held in one orientation here. In a real crystal such groups often turn or are disordered, which can average their share of the effect away.", "The remaining notes are on the crystal's structure and ground state.", "The gap in r²SCAN+rVV10 is typically 20 to 30% too narrow, by our tests."], "structure": {"cell": {"a": 7.314, "b": 14.923, "c": 5.731}, "sites": [["Na", "2a", 0, 0, 0.2377], ["H", "4c", 0.0425, 0.3021, 0.0833], ["H", "4c", 0.0773, 0.1865, 0.7308], ["H", "4c", 0.1181, 0.3743, 0.8584], ["H", "4c", 0.0826, 0.6292, 0.5438], ["H", "4c", 0.1166, 0.4533, 0.2463], ["H", "4c", 0.1252, 0.7376, 0.43], ["H", "4c", 0.2378, 0.1953, 0.341], ["H", "4c", 0.2301, 0.8724, 0.6429], ["H", "4c", 0.2683, 0.2927, 0.9747], ["H", "4c", 0.2537, 0.1163, 0.8349], ["B", "2a", 0, 0, 0.7371], ["C", "4c", 0.1596, 0.34, 0.0184], ["C", "4c", 0.1795, 0.1367, 0.6765], ["C", "4c", 0.1899, 0.6772, 0.4989], ["C", "4c", 0.227, 0.4069, 0.1969], ["O", "4c", 0.0923, 0.0617, 0.5759], ["O", "4c", 0.1251, 0.9549, 0.8992]], "relaxed_in": "r²SCAN+rVV10", "starting_structure": "a measured one from the Crystallography Open Database"}, "values": {"largest_r_pm_per_V": null, "largest_n3r_pm_per_V": null, "largest_n3r_over_the_permittivity_along_the_field_pm_per_V": null}, "ground_state": {"method": "r²SCAN+rVV10", "program": "dft", "energy_above_hull_meV_per_atom": 108, "magnetic_order": "none"}, "notes_on_the_results": {"notes": ["This run failed a check, so its figures are only in these notes, as calculated, and aren't given as values. A polar vibration, at 20 cm⁻¹, is too near zero to tell whether the crystal would distort, since for such a vibration a real frequency under 56 cm⁻¹ can't be told from an imaginary one. That vibration's kinetic energy is 38% C, 30% O, 14% Na and 13% H. The polar vibrations' springs are so weak, above all that of the one at 20 cm⁻¹, that an error of 0.06 eV/Å² in the force constants could change the result by more than a quarter.", "The electrons' response keeps r²SCAN's own gap, which is about 5.3 eV on its k-mesh, though a mesh can miss the band edges. The cell is clamped, as above its acoustic resonances, so the part that a piezoelectric strain adds is left out.", "r in pm/V, with its electrons' and its ions' parts in brackets, and x, y and z along a, b and c: r₅₂ = −0.47 (+0.23, −0.70), r₄₁ = −0.39 (+0.23, −0.63), r₆₃ = +0.16 (+0.22, −0.06), and symmetry gives the rest.", "The largest coefficient for any polarisation of the light and direction of the field is 0.47 pm/V, for light polarised at θ = 45° from z and φ = 0° from x, and a field along b. The clamped permittivity along that field is 3.34.", "Of that coefficient, taken as positive, the electrons give −0.23 pm/V and the ions +0.70. The ions' largest parts come from the vibrations at 37 cm⁻¹ (+0.26 pm/V, with its kinetic energy 60% on C, 19% on H and 17% on O), 43 cm⁻¹ (+0.23 pm/V, with 53% on C, 28% on H and 11% on O) and 109 cm⁻¹ (+0.21 pm/V, with 50% on C, 27% on Na and 15% on H). With the force constants stiffer by an assumed error of 0.06 eV/Å², the largest r would be about −0.03 pm/V. With them as much softer, it could change far more.", "The electrons' refractive index n at low frequency is 1.469 for light polarised along a, 1.466 along b and 1.432 along c. A field E changes the refractive index n by −n³rE/2.", "The product n³r reaches 1.44 pm/V, for about the same light and field as r.", "The ratio of n³r to the clamped permittivity along the field reaches 0.45 pm/V, for light polarised at θ = 48° from z and φ = 43° from x, and a field at θ = 69° from z and φ = −137° from x. There n is 1.452, the clamped permittivity is 2.95, and r is 0.43 pm/V, of which the electrons give −0.17 pm/V and the ions +0.60. The ions' largest part comes from the vibration at 68 cm⁻¹ (+0.26 pm/V, with its kinetic energy 52% on C, 25% on H, 12% on O and 11% on Na). With the force constants stiffer by an assumed error of 0.06 eV/Å², the r in the largest n³r over the permittivity would be about 0.06 pm/V. With them as much softer, it could change far more.", "The remaining notes are on the crystal's structure and ground state.", "Its volume ends 7% smaller than in the measured structure from which it began. The calculation leaves out thermal and zero-point expansion."]}, "run_times": {"this_property": ["r²SCAN DFPT Raman tensors and χ⁽²⁾ with their ground state (68 atoms, 18 k-points, 24-point k-mesh for the density and further k-points of its own for the field's response): 1.7 min on 16 vCPUs (Intel Xeon).", "r²SCAN+rVV10 finite-difference Γ-point phonons with their ground state (68 atoms, 18 k-points): 20 min on 16 vCPUs (Intel Xeon).", "r²SCAN DFPT permittivity and Born charges with their ground state (68 atoms, 18 k-points, further k-points of its own for the field's response): 32 s on 16 vCPUs (Intel Xeon).", "Together these used 6.0 vCPU-hours."]}}